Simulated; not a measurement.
{"formula": "Li5TaO5", "space_group": "C2/m", "property": "large polarons", "method": {"name": "r²SCAN, by Fröhlich's model and Feynman's solution of it, from the band masses, the Born charges and the vibrations at Γ", "program": "dft", "known_error": "In our tests on six simple semiconductors and halides, the electrons' coupling lay within 20% of the value that follows from measurements in five (listed by Devreese, arXiv:cond-mat/0004497) and was half of it in CuCl (whose measured phonon we took from memory), and holes, edges of d or f bands and compounds of Pb, Bi or Po weren't tested."}, "notes": ["Spin–orbit coupling is left out. Where the edge is made of the p, d or f levels of Ta, it can change a mass severalfold, and the other values change with the mass.", "Masses are in electron masses, at the polar phonons' energy from each band edge, and α is the Fröhlich coupling. The model leaves out short-range forces, which can trap a carrier whatever its α.", "Here k is in the reciprocal vectors of the cell that is given.", "The remaining notes are on the crystal's structure and ground state.", "In a wide-gap oxide of Ti, V, Nb, Ta, Mo or W, the gap in r²SCAN is typically 0 to 15% below the measured edge of absorption, by our tests."], "caution": "The crystal's structure or ground state is in some doubt; see the notes after the results.", "structure": {"cell": {"a": 9.709, "b": 3.993, "c": 5.794, "beta": 108.63}, "sites": [["Li", "2a", 0, 0, 0], ["Li", "4i", 0.2857, 0, 0.1534], ["Li", "4i", 0.308, 0, 0.6393], ["Ta", "2c", 0, 0, 0.5], ["O", "2d", 0, 0.5, 0.5], ["O", "4i", 0.1459, 0, 0.3265], ["O", "4i", 0.1568, 0, 0.8177]], "relaxed_in": "r²SCAN", "starting_structure": "a calculated one from the Materials Project"}, "values": {"electron_frohlich_coupling": null, "electron_polaron_binding_meV": null, "electron_polaron_mass_m_e": null, "hole_frohlich_coupling": 5.03, "hole_polaron_binding_meV": 419, "hole_polaron_mass_m_e": null, "mean_longitudinal_polar_phonon_meV": 77}, "ground_state": {"method": "r²SCAN", "program": "dft", "energy_above_hull_meV_per_atom": 4, "magnetic_order": "none"}, "notes_on_the_results": {"notes": ["ε∞ is 3.39 and ε₀ is 20.2, and 1/ε∞ − 1/ε₀, as a mean over directions, is 0.242. The longitudinal polar modes that screen most lie between 36 and 101 meV.", "Electrons, at Γ: the conductivity mass is 1.0, and α uses ⟨√m⟩² = 1.3. Summed over the polar modes, α is 3.67, and with a mean phonon of 77 meV the length √(ħ/2mω) is 6.3 Å. The polaron is bound by 299 meV, and its mass is 3.5. With the band's anisotropy, the coupling is taken to add to the polaron's mass as α = 4.74 would in a round band. By direction and band, the masses run from about 0.52 to 5.4 or more, so one mass stands for them only roughly. None of these numbers for the electrons counts as a value, since in r²SCAN another valley, or a flat stretch of the band, lies within 0.05 eV of their edge, and the model leaves that out.", "Holes, at a point near k = (0, 0.56, 0): the conductivity mass is 1.8, and α uses ⟨√m⟩² = 2.3. Summed over the polar modes, α is 5.03, and with a mean phonon of 77 meV the length √(ħ/2mω) is 4.6 Å. The polaron is bound by 419 meV, and its mass is 12. With the band's anisotropy, the coupling is taken to add to the polaron's mass as α = 5.91 would in a round band. By direction and band, the masses run from about 1.3 to 17 or more, so one mass stands for them only roughly. The polaron's mass counts as no value, since at so strong a coupling it rises steeply with any error in α, and the carrier may trap itself. Another valley, 0.06 eV further from the gap, is left out.", "The remaining notes are on the crystal's structure and ground state.", "Learned potentials relaxed some other structures of this formula and put them higher, and DFT didn't calculate them, so one may still be lower."]}, "run_times": {"this_property": ["r²SCAN DFPT Γ-point phonons, permittivity and Born charges with their ground state (11 atoms, 100 k-points, 120-point k-mesh for the field's response in a reduced basis): 90 s on 16 vCPUs (AMD EPYC).", "r²SCAN single point with band energies, 8 runs (11 atoms, 100 k-points): from 5 s (bands at 105 k-points) to 8 s (bands at 25 k-points) on 4 vCPUs (AMD EPYC), summing to 55 s.", "r²SCAN single point with band energies (11 atoms, 100 k-points, bands at 197 k-points): 9 s on 16 vCPUs (AMD EPYC).", "Together these used 30 vCPU-minutes."]}}